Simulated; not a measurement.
{"formula": "FeAuZn", "space_group": "P4/nmm", "property": "magnetic ground state among collinear orders", "method": {"name": "r²SCAN", "program": "dft", "known_error": "On metals of V to Ni other than oxides and halides in our tests, it told rightly whether a magnet has a net moment or is an antiferromagnet in 82 of 96, made strong magnets' net moments 14% too large on average, and gave moments to 13 of 22 that have no magnetic order. Its competing phases and elements may have used any of our builds. Put on one zero, their energies agreed within 0.13 meV per atom in nine of ten, but about one magnetic run in fifty ended in another state."}, "notes": ["The moments are spins alone, and a site's is that within a sphere whose radius is about 0.4 of its atom's shortest bond.", "The values with spin–orbit coupling rest on a further run, with no atom moved and the spins started along c. All the others leave it out.", "r²SCAN puts the magnetic metals Cr, Fe and Co too low in energy beside many of their compounds, so one that has been made can seem unstable, most of all where that element is among its competing phases.", "Plain r²SCAN's moments in the antiferromagnetic metals that we tested were about right where the measured ones are large, but 1 to 2 μB too high where those are about 2 μB or less. Plain r²SCAN also gives moments, small or large, to many metals that have no magnetic order."], "caution": "Some of these results are doubtful; see the notes after them.", "structure": {"origin_choice": 2, "cell": {"a": 3.068, "c": 9.199}, "sites": [["Fe", "2c", 0.25, 0.25, 0.0618], ["Au", "2c", 0.25, 0.25, 0.3896], ["Zn", "2c", 0.25, 0.25, 0.7785]], "relaxed_in": "r²SCAN", "starting_structure": "a calculated one from the Alexandria database"}, "values": {"magnetic_order": "antiferromagnetic", "kind_of_order_is_decided_in_this_method": true, "net_moment_μB_per_formula_unit": 0.0, "site_moments_μB": {"Fe": [2.83, -2.83], "Zn": [0.05, -0.05]}, "with_spin_orbit": {"sizes_of_spin_moments_μB": {"Fe": 2.83}}, "without_it_on_the_same_k_points": {"sizes_of_spin_moments_μB": {"Fe": 2.83}}, "list_of_orders": [{"order": "the ground state's order (spins opposed in none of the Fe–Fe pairs at 2.45 Å, none at 3.06 Å and all at 8.37 Å)", "energy_meV_per_magnetic_atom": -9.8}, {"order": "parallel spins", "energy_meV_per_magnetic_atom": 0}, {"order": "spins opposed in 1/4 of the Fe–Fe pairs at 2.45 Å, half at 3.06 Å and 3/4 at 8.37 Å", "energy_meV_per_magnetic_atom": 109}, {"order": "spins opposed in half of the Fe–Fe pairs at 2.45 Å, half at 3.06 Å and half at 8.37 Å", "energy_meV_per_magnetic_atom": 221}, {"order": "spins opposed in all of the Fe–Fe pairs at 2.45 Å, none at 3.06 Å and all at 8.37 Å (2.2 μB on Fe)", "energy_meV_per_magnetic_atom": 529}]}, "ground_state": {"method": "r²SCAN", "program": "dft", "energy_above_hull_meV_per_atom": 89}, "notes_on_the_results": {"notes": ["By their coarse meshes of k-points, the list's energies can be several meV off.", "Spins are parallel out to 7.90 Å, and opposed in all of the Fe–Fe pairs at 8.35 Å and in none at 8.68 Å. The spins form (001) layers 1.1 to 8.1 Å apart, two up and two down.", "This is the lowest state found from nine collinear starts. The list's distances and energies, per Fe, are from rougher runs with fewer k-points, on the structure relaxed from parallel spins. With the two compared states relaxed and with the full k-points, this state lies 13.3 meV per Fe below parallel spins. The list leaves out further states, from +269 up."]}}